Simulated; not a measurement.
{"formula": "CuCrZrS4", "space_group": "P2/m", "property": "effective masses", "method": {"name": "r²SCAN without spin–orbit coupling or phonons, as the bare bands' conductivity masses, averaged over each edge's carriers at 300 K", "program": "The DFT code and BoltzTraP2 26.3.1", "known_error": "We have no test on magnets, whose masses depend strongly on the functional."}, "notes": ["A carrier's mass is the harmonic mean over directions.", "The distance to the next band is the least at one k-point, among the states within 0.1 eV of the edge.", "The moments are held in their order, which a real crystal may have lost at 300 K. Another order, even of nearly the same energy, can halve or double a heavy mass.", "The remaining notes are on the crystal's structure and ground state.", "r²SCAN can choose the wrong magnetic order, or give one to a crystal that really has none."], "caution": "Some of these results are doubtful; see the notes after them.", "structure": {"cell": {"a": 6.084, "b": 3.594, "c": 11.688, "beta": 91.95}, "sites": [["Cu", "1a", 0, 0, 0], ["Cu", "1h", 0.5, 0.5, 0.5], ["Cr", "2m", 0.0164, 0, 0.2579], ["Zr", "2n", 0.4967, 0.5, 0.243], ["S", "2m", 0.3175, 0, 0.1192], ["S", "2m", 0.3149, 0, 0.6281], ["S", "2n", 0.143, 0.5, 0.8632], ["S", "2n", 0.1747, 0.5, 0.3744]], "relaxed_in": "r²SCAN", "starting_structure": "a calculated one from the Materials Project"}, "values": {"electron_mass_mₑ": 0.55, "electron_masses_by_direction_mₑ": {"along b": 0.23, "at 2° from [101]": 0.92, "at 28° from a": 20}, "electron_density_of_states_mass_mₑ": 1.3, "effective_density_of_conduction_states_at_300_K_per_cm3": 3.6e+19, "distance_to_the_next_conduction_band_of_its_spin_eV": 0.07, "hole_mass_mₑ": 0.56, "hole_masses_by_direction_mₑ": {"at 18° from [101]": 0.26, "along b": 0.9, "at 17° from [10−1]": 2.4}, "hole_density_of_states_mass_mₑ": 0.79, "effective_density_of_valence_states_at_300_K_per_cm3": 1.8e+19, "distance_to_the_next_valence_band_of_its_spin_eV": 0.12}, "ground_state": {"method": "r²SCAN", "program": "dft", "energy_above_hull_meV_per_atom": 85, "magnetic_order": "antiferromagnetic"}, "notes_on_the_results": {"notes": ["The gap of these bands, 0.35 eV, is well under HSE06's, 0.89, but HSE06 can overstate the gaps of such compounds, so either may be the nearer.", "The real crystal may be a metal, without these band edges.", "The magnetic cell is twice as large as the crystal's primitive cell. That folds the bands, so the next band can be the same one, brought from another wavevector.", "The remaining notes are on the crystal's structure and ground state.", "The crystal lies 85 meV per atom above another structure of this formula, one from the Materials Project in space group Imma.", "Without a U, the gap in r²SCAN of a compound with moments on an open d shell can be several times too narrow."]}, "run_times": {"this_property": ["r²SCAN single point with band energies, 6 runs (28 atoms, 84 k-points, spin-polarised): from 30 s (bands at 35 k-points) to 3.0 min (bands at 320 k-points) on 16 vCPUs, summing to 10 min.", "BoltzTraP2, band interpolation and Boltzmann transport (28 atoms, 16 bands, 676 irreducible k-points): 19 s on 4 vCPUs (Intel Xeon).", "Together these used 2.7 vCPU-hours."]}}